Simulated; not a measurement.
{"material": "amorphous Si₀.₈Ti₀.₂O₂ on monolayer MoTe₂", "family": "amorphous insulators on monolayer channels", "design": {"channel": "MoTe2", "host": "Si", "guest": "Ti", "share": 0.2, "nitrogen": 0}, "what": "one periodic stack of amorphous Si₀.₈Ti₀.₂O₂ and monolayer MoTe₂, with two interfaces", "formula": "Mo12Ti10H8O104Si40Te24", "method": "A stack is periodic, with one perfect trigonal prismatic sheet of 12 formula units between the two faces of a film of the insulator. The film was melted and quenched alone by the learned potential PET-MAD, with every mass set to 25 u, and four hydrogens on each face, which extra anions balance (two H₂O in an oxide). Restraints kept it within 21 Å, the anions apart, and each hydrogen on an anion near its face. That potential, with D3's dispersion, laid the sheet on the film and set the stack's height. Then r²SCAN+rVV10 relaxed its atoms for up to about eight steps at Γ, and r²SCAN at one other k-point lined up the sheet and the film's middle by the potentials at their atoms. The insulator's edges are medians over 6 cells of the glass alone, which PET-MAD quenched and r²SCAN relaxed. They are from PBE0 with 1/ε∞ of exact exchange, in one snapshot of PET-MAD's zero-point and 300 K vibrations. The sheet is cut from the 2H crystal, as r²SCAN+rVV10 relaxes that. Its edges are the free sheet's in HSE06, each moved as spin–orbit coupling moves r²SCAN's. The code is our DFT code, but for the crystal, the spin–orbit shifts and the glass's ε∞, which are VASP's.", "check_against_measurements": {"summary": "This method failed its check, against 20 barriers for holes by photoemission on MoS₂ and WS₂ of one or more layers. A change of insulator was 1.31 eV off (root mean square), where 0.5 was allowed and predicting no change gives 1.28. The values were 1.0 eV off, and the worst, one each of TiO₂ and ZnO, 2.5 eV. Three changes of channel on silica were 0.95 eV off, against 0.57. Six conduction edges by internal photoemission were from 0.4 eV too low to 1.4 eV too high. These figures are from before hydrogen was tethered to the anions in the melt. The channel's gap, which the barrier for electrons subtracts, is unchecked, as are the density, the permittivity and the bonds.", "properties": {}}, "caveats": ["The barriers rest on the dipoles of the film's faces, which the potential and the assumed amount of hydrogen set, and the standard errors leave that out. The potential feels no long-range field, and nothing keeps a film unpolarised. So a stack's barriers are for the film's middle, between faces whose own can differ by 2 eV. An insulator that is grown on a sheet may meet it quite differently, and its screening of the sheet's gap isn't included.", "A stack has a gap if r²SCAN gives it over 0.3 eV at its one k-point. The others are averaged in, and the mean is unsound if they are the majority.", "By our own rule, a cell is partly crystallised if its cations' strongest Bragg peak is over half a perfect crystal's. Glassy ones have 0.15 to 0.4 of it, and some lie between.", "The hybrid's gaps of these glasses can miss those of real films by about 2 eV either way. Silica's is 9.9 eV against a measured 8.9 (Afanas'ev and Stesmans, 2000).", "The quick quench leaves defects in some films, such as molecules of water, or silicon with under four anions."], "against_photoemission": "This very pair wasn't compared. In the check's SiO₂ on multilayer MoTe₂, the insulator's conduction edge over the channel's valence edge is 0.28 eV below one group's measured value. This design may miss by another amount.", "this_stack": {"electron_barrier_ev": 1.281, "hole_barrier_ev": 5.103, "r2scan_gap_at_one_k_point_ev": 0.12}, "mean_of_all_stacks": {"electron_barrier_ev": 1.187, "hole_barrier_ev": 5.197, "percent_with_a_gap": 50.0}, "partly_crystallised": false, "strongest_bragg_peak_of_the_cations": 0.186, "closest_pair_across_without_hydrogen": {"atoms": "Te–Si", "angstrom": 3.13}, "hydrogens_on_no_anion": 0, "oxygens_with_two_or_more_hydrogens": 0, "silicons_with_under_four_anions": 1, "quench_ps": 13.8, "structure_from_learned_potential": {"lattice_angstrom": [[12.271, 0.0, 0.0], [-6.135, 10.627, 0.0], [0.0, 0.0, 27.736]], "sites_fractional": [["Mo", 0.1467, 0.6615, 0.0595], ["Te", 0.812, 0.3274, 0.9934], ["Te", 0.8136, 0.3285, 0.1232], ["Mo", 0.3135, 0.9951, 0.06], ["Te", 0.9806, 0.6604, 0.9939], ["Te", 0.9794, 0.6621, 0.1238], ["Mo", 0.145, 0.1607, 0.0559], ["Te", 0.8135, 0.8278, 0.9931], ["Te", 0.8131, 0.829, 0.1219], ["Mo", 0.3125, 0.495, 0.0573], ["Te", 0.9782, 0.1632, 0.9924], ["Te", 0.9804, 0.1617, 0.1211], ["Mo", 0.4799, 0.8287, 0.059], ["Te", 0.1458, 0.4959, 0.9932], ["Te", 0.1473, 0.4941, 0.1234], ["Mo", 0.4795, 0.328, 0.058], ["Te", 0.1486, 0.9933, 0.9937], ["Te", 0.1448, 0.9965, 0.1226], ["Mo", 0.6466, 0.6615, 0.0576], ["Te", 0.314, 0.3286, 0.9922], ["Te", 0.3089, 0.3257, 0.1206], ["Mo", 0.8128, 0.9952, 0.0572], ["Te", 0.4799, 0.6628, 0.993], ["Te", 0.4796, 0.66, 0.1226], ["Mo", 0.6464, 0.1615, 0.0589], ["Te", 0.3119, 0.8283, 0.9953], ["Te", 0.3136, 0.8283, 0.1246], ["Mo", 0.8132, 0.4946, 0.0585], ["Te", 0.4786, 0.1594, 0.9944], ["Te", 0.4805, 0.1634, 0.1241], ["Mo", 0.9801, 0.828, 0.0581], ["Te", 0.6468, 0.4941, 0.9932], ["Te", 0.6463, 0.4953, 0.1226], ["Mo", 0.9798, 0.3294, 0.0579], ["Te", 0.6448, 0.9947, 0.9933], ["Te", 0.648, 0.9951, 0.1234], ["O", 0.7777, 0.1894, 0.6769], ["O", 0.2175, 0.0288, 0.7863], ["O", 0.7711, 0.7698, 0.7591], ["Ti", 0.0208, 0.4184, 0.5539], ["O", 0.0539, 0.9878, 0.7188], ["O", 0.9352, 0.655, 0.6967], ["O", 0.4979, 0.1937, 0.362], ["O", 0.0765, 0.6009, 0.7529], ["O", 0.4175, 0.5546, 0.5171], ["Si", 0.2517, 0.0368, 0.2664], ["Si", 0.785, 0.8022, 0.8165], ["O", 0.7341, 0.061, 0.7621], ["Si", 0.8058, 0.2963, 0.6362], ["O", 0.2131, 0.3828, 0.3653], ["Si", 0.436, 0.9135, 0.5957], ["Si", 0.8293, 0.1814, 0.7292], ["Si", 0.7825, 0.9306, 0.3562], ["O", 0.158, 0.9418, 0.8713], ["O", 0.4042, 0.3192, 0.7101], ["O", 0.7152, 0.4433, 0.3461], ["O", 0.1671, 0.9568, 0.3138], ["O", 0.4052, 0.8135, 0.3914], ["Si", 0.902, 0.1592, 0.2841], ["O", 0.7893, 0.8185, 0.2342], ["Si", 0.2801, 0.0164, 0.8354], ["O", 0.3462, 0.7674, 0.6099], ["O", 0.8405, 0.2445, 0.272], ["O", 0.4407, 0.3855, 0.2138], ["O", 0.5751, 0.2445, 0.697], ["O", 0.8871, 0.1847, 0.8327], ["Si", 0.809, 0.7525, 0.2816], ["O", 0.6467, 0.609, 0.4946], ["O", 0.6926, 0.5081, 0.7011], ["Ti", 0.5597, 0.358, 0.7337], ["O", 0.8157, 0.0469, 0.3205], ["O", 0.351, 0.2839, 0.393], ["Si", 0.7603, 0.0505, 0.8196], ["O", 0.043, 0.2512, 0.3034], ["O", 0.5151, 0.6697, 0.7326], ["O", 0.4065, 0.2095, 0.6247], ["Si", 0.9198, 0.3273, 0.816], ["O", 0.4406, 0.3109, 0.2998], ["O", 0.0692, 0.4305, 0.8146], ["O", 0.9755, 0.0548, 0.6252], ["O", 0.2734, 0.62, 0.4619], ["Si", 0.7901, 0.7162, 0.5086], ["O", 0.9165, 0.3146, 0.6009], ["O", 0.2737, 0.3824, 0.2738], ["O", 0.4242, 0.8259, 0.8865], ["Si", 0.3539, 0.8051, 0.8343], ["O", 0.1512, 0.8338, 0.7278], ["O", 0.442, 0.7886, 0.7942], ["O", 0.9759, 0.0879, 0.4829], ["Si", 0.2, 0.9014, 0.5586], ["O", 0.1472, 0.624, 0.3759], ["O", 0.7698, 0.2742, 0.3668], ["O", 0.1421, 0.9686, 0.5938], ["O", 0.5449, 0.2816, 0.7911], ["Si", 0.1871, 0.9491, 0.4473], ["Si", 0.9457, 0.9695, 0.4479], ["Ti", 0.4919, 0.9935, 0.4979], ["O", 0.5372, 0.9403, 0.5543], ["Si", 0.0776, 0.6888, 0.7092], ["Si", 0.8356, 0.5014, 0.4945], ["O", 0.9539, 0.1673, 0.7196], ["O", 0.1343, 0.7168, 0.2918], ["O", 0.6908, 0.7043, 0.6577], ["O", 0.6127, 0.2734, 0.8817], ["Si", 0.1557, 0.567, 0.7904], ["O", 0.0762, 0.9779, 0.4323], ["O", 0.1899, 0.2843, 0.4521], ["O", 0.6506, 0.0445, 0.8543], ["Ti", 0.7037, 0.3601, 0.3963], ["O", 0.323, 0.0748, 0.433], ["O", 0.3994, 0.0871, 0.2761], ["O", 0.86, 0.3881, 0.8508], ["O", 0.6997, 0.3993, 0.5175], ["O", 0.3917, 0.5022, 0.4274], ["Si", 0.3313, 0.2037, 0.6729], ["Si", 0.4173, 0.2048, 0.407], ["O", 0.2906, 0.0687, 0.6977], ["Si", 0.0949, 0.223, 0.4961], ["Si", 0.0956, 0.5854, 0.3215], ["O", 0.3479, 0.9674, 0.5722], ["O", 0.5177, 0.4184, 0.858], ["Ti", 0.796, 0.3442, 0.3076], ["O", 0.7922, 0.5838, 0.6168], ["O", 0.7848, 0.756, 0.5649], ["O", 0.6753, 0.2515, 0.6071], ["O", 0.5125, 0.1583, 0.5136], ["O", 0.5708, 0.5504, 0.5846], ["Ti", 0.0287, 0.0999, 0.6859], ["Si", 0.5415, 0.8576, 0.4168], ["O", 0.2167, 0.6782, 0.8317], ["O", 0.8512, 0.8402, 0.4761], ["Si", 0.4207, 0.6517, 0.7765], ["Si", 0.171, 0.3842, 0.3106], ["Si", 0.0973, 0.8233, 0.2816], ["Si", 0.7083, 0.6511, 0.606], ["Si", 0.5573, 0.5451, 0.8261], ["Si", 0.0244, 0.9359, 0.872], ["O", 0.3461, 0.9324, 0.8278], ["O", 0.1425, 0.6701, 0.6624], ["O", 0.4762, 0.3689, 0.5189], ["O", 0.9422, 0.4809, 0.52], ["Si", 0.3984, 0.6079, 0.4651], ["Si", 0.4999, 0.2181, 0.3029], ["Si", 0.1939, 0.6839, 0.6076], ["O", 0.4478, 0.5826, 0.8223], ["O", 0.5451, 0.2978, 0.4409], ["O", 0.8789, 0.9831, 0.4008], ["O", 0.8715, 0.6456, 0.5049], ["O", 0.9479, 0.7643, 0.2801], ["O", 0.9465, 0.4933, 0.3123], ["O", 0.374, 0.1556, 0.8569], ["O", 0.1635, 0.1933, 0.5414], ["Ti", 0.1258, 0.1031, 0.5947], ["O", 0.1665, 0.8242, 0.4217], ["Si", 0.8181, 0.5417, 0.6684], ["Ti", 0.5295, 0.1647, 0.6391], ["O", 0.6838, 0.6734, 0.8447], ["Ti", 0.255, 0.736, 0.4223], ["O", 0.9275, 0.8367, 0.8337], ["O", 0.1504, 0.5476, 0.5853], ["O", 0.7696, 0.9234, 0.8271], ["O", 0.1967, 0.196, 0.6564], ["O", 0.7987, 0.8221, 0.3297], ["O", 0.702, 0.6054, 0.2785], ["O", 0.2447, 0.1603, 0.2471], ["O", 0.6343, 0.2714, 0.2788], ["Si", 0.5563, 0.3013, 0.5022], ["O", 0.0551, 0.3205, 0.5162], ["O", 0.1614, 0.5077, 0.2986], ["O", 0.2732, 0.5674, 0.7626], ["O", 0.5888, 0.9859, 0.4486], ["Si", 0.176, 0.974, 0.7323], ["Si", 0.2861, 0.365, 0.4095], ["O", 0.8235, 0.4705, 0.4379], ["Si", 0.3467, 0.31, 0.2589], ["O", 0.9924, 0.0151, 0.9048], ["O", 0.641, 0.8762, 0.3752], ["O", 0.1374, 0.7554, 0.5748], ["O", 0.1761, 0.9091, 0.2324], ["O", 0.5215, 0.7426, 0.4525], ["O", 0.1732, 0.9342, 0.5059], ["O", 0.5835, 0.5153, 0.7713], ["O", 0.914, 0.0845, 0.2364], ["O", 0.4938, 0.0028, 0.643], ["Ti", 0.6521, 0.6521, 0.7202], ["Si", 0.5098, 0.2829, 0.847], ["O", 0.35, 0.8707, 0.4793], ["Si", 0.5249, 0.5185, 0.5284], ["O", 0.8451, 0.4275, 0.6639], ["O", 0.8687, 0.3078, 0.7602], ["H", 0.5224, 0.4483, 0.2259], ["H", 0.7031, 0.549, 0.3031], ["H", 0.996, 0.1254, 0.2218], ["H", 0.8311, 0.9099, 0.2345], ["H", 0.772, 0.3458, 0.8602], ["H", 0.5859, 0.9644, 0.8671], ["H", 0.4289, 0.7556, 0.8996], ["H", 0.6066, 0.1914, 0.8815]]}, "structure_after_r2scan": {"lattice_angstrom": [[12.271, 0.0, 0.0], [-6.135, 10.627, 0.0], [0.0, 0.0, 27.736]], "sites_fractional": [["Mo", 0.0884, 0.6548, 0.0516], ["Te", 0.7563, 0.3206, 0.9871], ["Te", 0.7565, 0.321, 0.1167], ["Mo", 0.2557, 0.9862, 0.0518], ["Te", 0.9218, 0.6534, 0.9862], ["Te", 0.9219, 0.6541, 0.1171], ["Mo", 0.0859, 0.1531, 0.0492], ["Te", 0.7555, 0.8213, 0.9857], ["Te", 0.7537, 0.8212, 0.1161], ["Mo", 0.2537, 0.4855, 0.0504], ["Te", 0.9202, 0.1546, 0.9846], ["Te", 0.9222, 0.1536, 0.1153], ["Mo", 0.4207, 0.8204, 0.0513], ["Te", 0.0875, 0.4877, 0.9861], ["Te", 0.089, 0.4871, 0.116], ["Mo", 0.4193, 0.3196, 0.0512], ["Te", 0.0863, 0.9824, 0.9872], ["Te", 0.0869, 0.9875, 0.1155], ["Mo", 0.5896, 0.6555, 0.0507], ["Te", 0.2543, 0.3196, 0.9848], ["Te", 0.2502, 0.3177, 0.1148], ["Mo", 0.7559, 0.9881, 0.0506], ["Te", 0.4216, 0.6533, 0.9869], ["Te", 0.4209, 0.6524, 0.1156], ["Mo", 0.5884, 0.1554, 0.052], ["Te", 0.2545, 0.8204, 0.9865], ["Te", 0.2554, 0.8204, 0.117], ["Mo", 0.7575, 0.4877, 0.0515], ["Te", 0.4212, 0.1534, 0.9871], ["Te", 0.421, 0.1548, 0.1169], ["Mo", 0.9189, 0.8177, 0.0516], ["Te", 0.5893, 0.4867, 0.9868], ["Te", 0.5893, 0.4883, 0.1148], ["Mo", 0.9221, 0.32, 0.0512], ["Te", 0.5881, 0.989, 0.9871], ["Te", 0.5886, 0.9873, 0.1161], ["O", 0.7882, 0.1869, 0.6775], ["O", 0.2279, 0.0247, 0.7873], ["O", 0.788, 0.7684, 0.7661], ["Ti", 0.0331, 0.4187, 0.5547], ["O", 0.0634, 0.9829, 0.7206], ["O", 0.9465, 0.6552, 0.6978], ["O", 0.5194, 0.2083, 0.3627], ["O", 0.0886, 0.5962, 0.7501], ["O", 0.4368, 0.5646, 0.5201], ["Si", 0.2646, 0.0385, 0.2745], ["Si", 0.7929, 0.8007, 0.824], ["O", 0.7444, 0.0567, 0.7624], ["Si", 0.8172, 0.2954, 0.6374], ["O", 0.2202, 0.3854, 0.3728], ["Si", 0.4505, 0.9173, 0.5981], ["Si", 0.8385, 0.1791, 0.7302], ["Si", 0.7923, 0.9295, 0.3554], ["O", 0.1649, 0.9438, 0.8739], ["O", 0.4125, 0.3195, 0.7098], ["O", 0.733, 0.4483, 0.346], ["O", 0.191, 0.9575, 0.3234], ["O", 0.417, 0.8173, 0.3942], ["Si", 0.924, 0.1634, 0.2858], ["O", 0.8414, 0.8293, 0.2315], ["Si", 0.2853, 0.012, 0.8379], ["O", 0.36, 0.7699, 0.6104], ["O", 0.8625, 0.249, 0.2738], ["O", 0.4112, 0.3561, 0.2086], ["O", 0.5872, 0.2472, 0.6974], ["O", 0.8896, 0.1839, 0.8336], ["Si", 0.832, 0.7568, 0.2814], ["O", 0.6649, 0.6169, 0.4978], ["O", 0.7052, 0.5083, 0.704], ["Ti", 0.5672, 0.3583, 0.7345], ["O", 0.8358, 0.0518, 0.3221], ["O", 0.3679, 0.2917, 0.3928], ["Si", 0.7655, 0.0478, 0.8207], ["O", 0.0619, 0.2556, 0.3076], ["O", 0.5327, 0.6737, 0.735], ["O", 0.4171, 0.2089, 0.6258], ["Si", 0.9273, 0.3262, 0.816], ["O", 0.4691, 0.325, 0.2963], ["O", 0.0775, 0.4254, 0.8121], ["O", 0.9767, 0.043, 0.6292], ["O", 0.2917, 0.6268, 0.4658], ["Si", 0.8093, 0.7212, 0.512], ["O", 0.9294, 0.3157, 0.602], ["O", 0.2963, 0.3904, 0.2828], ["O", 0.4267, 0.8175, 0.8872], ["Si", 0.3589, 0.7998, 0.8353], ["O", 0.1654, 0.8325, 0.7279], ["O", 0.4487, 0.7866, 0.7947], ["O", 0.9877, 0.095, 0.4792], ["Si", 0.2162, 0.9057, 0.5594], ["O", 0.1581, 0.6223, 0.3817], ["O", 0.7833, 0.2756, 0.3679], ["O", 0.149, 0.9613, 0.5959], ["O", 0.5485, 0.2791, 0.7909], ["Si", 0.205, 0.9571, 0.4484], ["Si", 0.9603, 0.9713, 0.448], ["Ti", 0.509, 0.9998, 0.5], ["O", 0.5528, 0.9472, 0.5567], ["Si", 0.0895, 0.6885, 0.7086], ["Si", 0.8483, 0.503, 0.4953], ["O", 0.967, 0.1705, 0.7215], ["O", 0.1552, 0.7206, 0.2982], ["O", 0.7134, 0.7087, 0.6617], ["O", 0.623, 0.2735, 0.8799], ["Si", 0.166, 0.5624, 0.7887], ["O", 0.0939, 0.9852, 0.4337], ["O", 0.2169, 0.2875, 0.4581], ["O", 0.652, 0.0423, 0.8529], ["Ti", 0.7165, 0.3626, 0.3957], ["O", 0.3404, 0.0811, 0.4323], ["O", 0.4148, 0.0932, 0.2795], ["O", 0.8735, 0.3945, 0.8499], ["O", 0.7133, 0.4029, 0.5193], ["O", 0.4099, 0.5077, 0.4306], ["Si", 0.3387, 0.202, 0.6733], ["Si", 0.4343, 0.2129, 0.4074], ["O", 0.3008, 0.0682, 0.6986], ["Si", 0.1077, 0.2238, 0.4973], ["Si", 0.1118, 0.5874, 0.3263], ["O", 0.362, 0.9726, 0.5762], ["O", 0.5206, 0.4132, 0.8583], ["Ti", 0.8148, 0.3459, 0.3085], ["O", 0.8025, 0.5794, 0.6187], ["O", 0.8054, 0.7594, 0.5685], ["O", 0.6872, 0.252, 0.608], ["O", 0.5241, 0.1632, 0.5157], ["O", 0.5873, 0.5575, 0.5877], ["Ti", 0.0359, 0.095, 0.6889], ["Si", 0.5554, 0.8631, 0.418], ["O", 0.2229, 0.672, 0.8303], ["O", 0.8739, 0.8472, 0.4805], ["Si", 0.4315, 0.6516, 0.777], ["Si", 0.188, 0.3883, 0.3165], ["Si", 0.1156, 0.826, 0.2903], ["Si", 0.7258, 0.6548, 0.6095], ["Si", 0.563, 0.5422, 0.828], ["Si", 0.0406, 0.9584, 0.8758], ["O", 0.3496, 0.9262, 0.83], ["O", 0.1517, 0.6733, 0.6602], ["O", 0.4924, 0.3768, 0.521], ["O", 0.9543, 0.481, 0.5211], ["Si", 0.4167, 0.6149, 0.4677], ["Si", 0.5204, 0.227, 0.3025], ["Si", 0.2078, 0.6858, 0.6063], ["O", 0.4532, 0.5786, 0.8225], ["O", 0.5588, 0.3034, 0.4426], ["O", 0.8873, 0.9686, 0.4004], ["O", 0.8878, 0.648, 0.5067], ["O", 0.9667, 0.7662, 0.2937], ["O", 0.9636, 0.496, 0.3158], ["O", 0.382, 0.1525, 0.8574], ["O", 0.1626, 0.1848, 0.5445], ["Ti", 0.1242, 0.0914, 0.5969], ["O", 0.1829, 0.8295, 0.4249], ["Si", 0.8288, 0.5397, 0.6708], ["Ti", 0.541, 0.1664, 0.6403], ["O", 0.686, 0.6688, 0.8488], ["Ti", 0.2681, 0.7383, 0.4257], ["O", 0.9281, 0.8366, 0.8483], ["O", 0.1647, 0.5478, 0.5855], ["O", 0.7705, 0.9194, 0.8305], ["O", 0.2014, 0.1888, 0.6569], ["O", 0.7956, 0.8185, 0.326], ["O", 0.7264, 0.6109, 0.2735], ["O", 0.2478, 0.1583, 0.26], ["O", 0.6543, 0.273, 0.2792], ["Si", 0.5697, 0.3066, 0.5037], ["O", 0.0683, 0.3231, 0.516], ["O", 0.1803, 0.5125, 0.3043], ["O", 0.2852, 0.5654, 0.7611], ["O", 0.6028, 0.9914, 0.45], ["Si", 0.1874, 0.9718, 0.7336], ["Si", 0.3032, 0.3701, 0.4135], ["O", 0.8347, 0.4719, 0.439], ["Si", 0.3547, 0.3087, 0.2623], ["O", 0.0352, 0.0784, 0.8833], ["O", 0.6529, 0.884, 0.3755], ["O", 0.1559, 0.7571, 0.5711], ["O", 0.1859, 0.9122, 0.2407], ["O", 0.5391, 0.7492, 0.4536], ["O", 0.1958, 0.948, 0.5074], ["O", 0.5952, 0.5157, 0.7732], ["O", 0.9398, 0.0912, 0.2386], ["O", 0.5088, 0.005, 0.6457], ["Ti", 0.6711, 0.6567, 0.7249], ["Si", 0.5156, 0.2793, 0.8473], ["O", 0.3663, 0.8761, 0.4833], ["Si", 0.5427, 0.5266, 0.5314], ["O", 0.8566, 0.4258, 0.6658], ["O", 0.8726, 0.3048, 0.7606], ["H", 0.4964, 0.4261, 0.2084], ["H", 0.7192, 0.5522, 0.2985], ["H", 0.0192, 0.1342, 0.222], ["H", 0.8723, 0.9192, 0.2331], ["H", 0.7872, 0.3535, 0.8614], ["H", 0.5928, 0.9646, 0.8689], ["H", 0.4267, 0.7464, 0.9025], ["H", 0.6168, 0.1915, 0.8816]]}, "definitions": "The barrier for holes is the channel's valence edge less the insulator's, and that for electrons is the insulator's conduction edge less the channel's. By our own rule, the glass's valence edge passes over one filled level for every 20 anions, which in oxides usually puts it 0.2 to 0.7 eV under the highest, and with nitrogen can put it further. Its conduction edge passes over up to as many empty levels that are spread over fewer than ten atoms.", "run_times": ["r²SCAN and HSE06 on the channel in our DFT code, 2 runs (3 to 12 atoms): 17 to 235 s each on 16 vCPUs (AMD EPYC, Intel Xeon).", "melt, quench and vibrations of the glass with PET-MAD, 6 runs (120 atoms): 1,881 to 2,859 s each on 4 vCPUs (AMD EPYC).", "r²SCAN relaxation of the glass in our DFT code, 6 runs (120 atoms): 203 to 392 s each on 16 vCPUs (AMD EPYC).", "levels of the glass in our DFT code, once with HSE06 and twice with dielectric-dependent PBE0, 6 runs (120 atoms): 291 to 526 s each on 16 vCPUs (AMD EPYC, Intel Xeon).", "melt and quench of the film with PET-MAD, 16 runs (162 atoms): 2,437 to 8,293 s each on 4 vCPUs (AMD EPYC).", "relaxation of the sheet on the film with PET-MAD and D3, 16 runs (198 atoms): 532 to 1,060 s each on 4 vCPUs (AMD EPYC).", "r²SCAN+rVV10 relaxation of the stack in our DFT code, 16 runs (198 atoms): 106 to 205 s each on 16 vCPUs (AMD EPYC, Intel Xeon)."]}